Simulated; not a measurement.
{"formula": "AgCrTiS4", "space_group": "P2_1/m", "property": "altermagnetism and spin splitting", "method": {"name": "r²SCAN", "program": "dft", "known_error": "Its classing of a given order agreed with a second analysis for all 137 antiferromagnets in our tests, so it is as sure as the calculated order and structure."}, "notes": ["In the calculated order, spins are opposed in all of the Cr–Cr pairs at 3.25 Å and in none at 3.47 Å. The real crystal's pattern can be another.", "The remaining notes are on the crystal's structure and ground state.", "Without a U, r²SCAN can turn an insulating sulfide or selenide with moments into a metal, as r²SCAN did GaV₄S₈ in our tests, though most such metals had no gap in HSE06 either.", "r²SCAN can give a metal moments that are too large, or that the real one lacks, and can choose the wrong order."], "values": {"is_altermagnet": false, "largest_spin_moment_within_a_sphere_μB": 2.61}, "structure": {"cell": {"a": 5.931, "b": 3.47, "c": 12.778, "beta": 91.78}, "sites": [["Ag", "2e", 0.2297, 0.25, 0.2607], ["Cr", "2e", 0.2691, 0.25, 0.5052], ["Ti", "2e", 0.2481, 0.25, 0.9963], ["S", "2e", 0.5776, 0.25, 0.3885], ["S", "2e", 0.5776, 0.25, 0.8904], ["S", "2e", 0.9207, 0.25, 0.5981], ["S", "2e", 0.9231, 0.25, 0.112]], "relaxed_in": "r²SCAN", "starting_structure": "a calculated one from the Alexandria database"}, "ground_state": {"method": "r²SCAN", "program": "dft", "energy_above_hull_meV_per_atom": 44, "magnetic_order": "antiferromagnetic"}, "notes_on_the_results": {"notes": ["It isn't an altermagnet, since a translation takes one spin's atoms to the other's, which makes the two spins' bands the same at every k-point. None of the orders that were searched is one.", "The remaining notes are on the crystal's structure and ground state.", "Another structure of this formula, one from the Materials Project in space group I2_12_12_1, lies 40 meV per atom below the crystal."]}}